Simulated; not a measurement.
{"formula": "MnSb", "space_group": "P6_3/mmc", "property": "surface energy and work function", "of": {"face": "(0 0 0 1)", "termination": "half a plane of Mn, with Sb at 1.45 Å beneath it as cut"}, "method": {"name": "r²SCAN on a slab", "program": "dft", "known_error": "In our r²SCAN tests on four faces of Fe and Ni, work functions were 0.25 to 1.0 eV too low, and Fe's mean surface energy matched measurement; other magnets' are untested."}, "notes": ["The slab was started in the crystal's magnetic order, and no other was tried at the face.", "The surface stress is rough: in our test on one face of a metal, it went from 0.8 to 1.9 N/m with the mesh and the thickness.", "The moments are sizes, for each element's outermost atoms, however deep those lie. Each is within a sphere whose radius is about 0.4 of its atom's shortest bond, so a change in that bond at the face changes the value by that alone.", "The cut leaves half of one plane on each side, and a face that ends in a whole plane can have very different values.", "The cut breaks 20.1 Mn–Sb (2.80 Å) and 6.7 Mn–Mn (2.90 Å) bonds per nm², for the two new faces together.", "The slab is bare and stoichiometric. A learned potential (PET-OMat) chose its cut and starting positions, from which r²SCAN relaxed it. A reconstruction may have been missed, and no other thickness was tried.", "The values leave out spin–orbit coupling.", "The remaining notes are on the crystal's structure and ground state.", "r²SCAN can give a metal moments that are too large, or that the real one lacks, and can choose the wrong order.", "r²SCAN's large moments on Mn made several metals' volumes over 5% too large in our tests."], "values": {"surface_energy_J_per_m2": 0.99, "work_function_eV": 3.78, "tensile_surface_stress_averaged_over_directions_N_per_m": 0.7, "outer_atoms_move_out_from_slab_middle_A": {"Mn": -0.18}, "moment_within_spheres_of_topmost_atoms_μB": {"Mn": 4.2}, "their_moment_within_spheres_in_the_crystal_μB": {"Mn": 3.88}}, "structure": {"cell": {"a": 4.147, "c": 5.804}, "sites": [["Mn", "2a", 0, 0, 0], ["Sb", "2c", "1/3", "2/3", 0.25]], "relaxed_in": "r²SCAN", "starting_structure": "a measured one from the Crystallography Open Database", "slab": {"atoms": 24, "thickness_A": 17.4, "surface_cell": {"a": 4.15, "b": 7.18, "gamma": 90.0}}}, "ground_state": {"method": "r²SCAN", "program": "dft", "energy_above_hull_meV_per_atom": 0, "magnetic_order": "ferromagnetic"}, "notes_on_the_results": {"notes": ["Another cut of this face gives 0.94 J/m²."]}, "run_times": {"this_property": ["The learned potential PET-OMat, first guess at the structure, which DFT may not use (4 atoms): 6 s on 4 vCPUs (AMD EPYC).", "The learned potential PET-OMat, screening and relaxations of candidate slabs, 4 runs (at most 96 atoms): from 25 s (1 face) to 58 s (13 faces) on 16 vCPUs, summing to 2.7 min.", "r²SCAN relaxation in a fixed cell, 4 runs (spin-polarised, cell with vacuum): from 22 s (12 atoms, 63 k-points, 4 steps) to 2.3 min (24 atoms, 54 k-points, 4 steps) on 16 vCPUs (AMD EPYC), summing to 5.0 min.", "r²SCAN single point, 5 runs (spin-polarised): from 34 s (12 atoms, 140 k-points, cell with vacuum) to 3.7 min (24 atoms, 112 k-points, cell with vacuum) on 16 vCPUs (AMD EPYC), summing to 7.3 min.", "r²SCAN single point, 2 runs (4 atoms, spin-polarised): 61 s (2,436 k-points) and 85 s (2,660 k-points) on 4 vCPUs.", "Together these used 4.2 vCPU-hours.", "These runs were for 4 cuts of its faces together."]}}